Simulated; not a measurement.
{"formula": "Sr2NpO5", "space_group": "C2/c", "property": "altermagnetism and spin splitting", "method": {"name": "r²SCAN+U (U = 1 eV on Np)", "program": "dft", "known_error": "Its classing of a given order agreed with a second analysis for all 137 antiferromagnets in our tests, so it is as sure as the calculated order and structure."}, "notes": ["These values belong to the calculated collinear order, which may well not be the real one, and another order would have others.", "The values leave out spin–orbit coupling.", "The remaining notes are on the crystal's structure and ground state.", "The moments on neptunium are the spins alone, without the orbital moment, which opposes the spin and is usually as large or larger. The real moments on neptunium, and their order, may be quite different, or they may vanish.", "With spin–orbit coupling a gap in r²SCAN+U is usually too narrow, so it needn't be nearer the real one than the gap without.", "r²SCAN+U can choose the wrong magnetic order, or give one to a crystal that really has none."], "caution": "Some of these results are doubtful; see the notes after them.", "structure": {"cell": {"a": 11.763, "b": 5.688, "c": 8.163, "beta": 109.78}, "sites": [["Sr", "8f", 0.1695, 0.4634, 0.3335], ["Np", "4a", 0, 0, 0], ["O", "4e", 0, 0.1439, 0.25], ["O", "8f", 0.1311, 0.2259, 0.0268], ["O", "8f", 0.136, 0.2437, 0.6012]], "relaxed_in": "r²SCAN+U (U = 1 eV on Np)", "starting_structure": "a calculated one from the Alexandria database"}, "values": {"is_altermagnet": false, "largest_spin_moment_within_a_sphere_μB": 0.99, "best_other_order_less_best_altermagnet_meV_per_magnetic_atom": -0.3}, "ground_state": {"method": "r²SCAN+U", "program": "dft", "energy_above_hull_meV_per_atom": 0, "magnetic_order": "antiferromagnetic"}, "notes_on_the_results": {"notes": ["In the calculated order, spins are opposed in all of the Np–Np pairs at 4.08 Å and in all at 5.69 Å. The real crystal's pattern can be another.", "It isn't an altermagnet, since a translation takes one spin's atoms to the other's, which makes the two spins' bands the same at every k-point. Of the orders that were searched, the best altermagnet lies within 0.5 meV per Np of it, which is too close to rank. That compares the best order of each sort on the structure and k-points of the search's rougher runs, and so leaves out what each gains by relaxing."]}}